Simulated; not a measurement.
{"material": "amorphous DyLaO₃ on monolayer MoS₂", "family": "amorphous insulators on monolayer channels", "design": {"channel": "MoS2", "host": "Dy", "guest": "La", "share": 0.5, "nitrogen": 0}, "what": "one cell of amorphous DyLaO₃", "formula": "Dy19La19O57", "method": "Quenched from the melt with the learned potential PET-MAD, which also gave the vibrations, and relaxed with its cell in r²SCAN (our DFT code). The gap with vibrations is from one snapshot, so its difference from the gap at rest is noisy. A gap is at Γ. It passes over one filled level for every 20 anions, and up to as many empty ones that are spread over fewer than ten atoms. The optical permittivity is from r²SCAN in VASP.", "check_against_measurements": {"summary": "This method failed its check, against 20 barriers for holes by photoemission on MoS₂ and WS₂ of one or more layers. A change of insulator was 1.31 eV off (root mean square), where 0.5 was allowed and predicting no change gives 1.28. The values were 1.0 eV off, and the worst, one each of TiO₂ and ZnO, 2.5 eV. Three changes of channel on silica were 0.95 eV off, against 0.57. Six conduction edges by internal photoemission were from 0.4 eV too low to 1.4 eV too high. These figures are from before hydrogen was tethered to the anions in the melt. The channel's gap, which the barrier for electrons subtracts, is unchecked, as are the density, the permittivity and the bonds.", "properties": {}}, "known_limit": "Where our DFT code holds a lanthanide's 4f shell in the core, it uses pslibrary's PAW files with an added f projector. That projector was set by agreement with VASP, so a repeat in VASP isn't wholly independent.", "caveats": ["The learned potential treated Dy as Y. DFT has Dy with its 4f shell in the core, so the edges leave out any 4f levels.", "By our own rule, a cell is partly crystallised if its cations' strongest Bragg peak is over half a perfect crystal's. Glassy ones have 0.15 to 0.4 of it, and some lie between.", "The hybrid's gaps of these glasses can miss those of real films by about 2 eV either way. Silica's is 9.9 eV against a measured 8.9 (Afanas'ev and Stesmans, 2000)."], "quench_ps": 13.8, "partly_crystallised": false, "density_g_cm3": 6.691, "optical_permittivity_zz": 3.847, "gap_ev": {"r2scan": 3.655, "hse06": 4.634, "dielectric_dependent_pbe0": 5.453, "dielectric_dependent_pbe0_with_vibrations": 5.295}, "cations": {"Dy": {"anions_around": 5.632, "median_bond_angstrom": 2.258}, "La": {"anions_around": 6.0, "median_bond_angstrom": 2.438}}, "largest_force_left_ev_angstrom": 0.032, "structure_from_learned_potential": {"lattice_angstrom": [[11.817, 0.0, 0.0], [0.0, 11.817, 0.0], [0.0, 0.0, 11.817]], "sites_fractional": [["O", 0.6041, 0.2379, 0.5584], ["Dy", 0.9506, 0.211, 0.2452], ["La", 0.1836, 0.6822, 0.4414], ["O", 0.8109, 0.4, 0.633], ["La", 0.73, 0.2133, 0.723], ["La", 0.3553, 0.3433, 0.2094], ["O", 0.878, 0.3796, 0.167], ["O", 0.6558, 0.5337, 0.134], ["Dy", 0.7275, 0.7299, 0.5693], ["O", 0.1303, 0.9403, 0.7824], ["Dy", 0.2655, 0.8799, 0.9007], ["La", 0.0707, 0.4835, 0.2183], ["La", 0.8327, 0.3048, 0.9901], ["O", 0.337, 0.7563, 0.0287], ["O", 0.6387, 0.0652, 0.8247], ["Dy", 0.9071, 0.7084, 0.3396], ["O", 0.3851, 0.9598, 0.2352], ["Dy", 0.169, 0.1668, 0.0724], ["La", 0.7392, 0.8554, 0.8555], ["O", 0.8953, 0.93, 0.7482], ["O", 0.9588, 0.1582, 0.0637], ["O", 0.1376, 0.1992, 0.8814], ["O", 0.8586, 0.0764, 0.3257], ["O", 0.3629, 0.8364, 0.7436], ["Dy", 0.4661, 0.8754, 0.0961], ["O", 0.3537, 0.0953, 0.717], ["La", 0.071, 0.7722, 0.077], ["La", 0.1981, 0.9666, 0.2946], ["Dy", 0.2512, 0.471, 0.6613], ["O", 0.2564, 0.5335, 0.3035], ["O", 0.5587, 0.4581, 0.337], ["La", 0.7522, 0.9443, 0.2166], ["O", 0.3532, 0.1968, 0.0764], ["Dy", 0.92, 0.4384, 0.4859], ["Dy", 0.7208, 0.1432, 0.4321], ["O", 0.62, 0.8282, 0.7029], ["Dy", 0.697, 0.3812, 0.2287], ["O", 0.4701, 0.2889, 0.8822], ["O", 0.4565, 0.9811, 0.5505], ["Dy", 0.343, 0.6313, 0.174], ["O", 0.6432, 0.9297, 0.0579], ["O", 0.3924, 0.5505, 0.7984], ["O", 0.3891, 0.4977, 0.0604], ["O", 0.147, 0.7189, 0.8789], ["La", 0.2434, 0.9345, 0.6126], ["La", 0.5375, 0.4738, 0.9263], ["O", 0.9042, 0.2106, 0.8195], ["O", 0.1751, 0.338, 0.1456], ["O", 0.1957, 0.4244, 0.8304], ["O", 0.3114, 0.6114, 0.5674], ["O", 0.5665, 0.7319, 0.4647], ["La", 0.1584, 0.2456, 0.4608], ["O", 0.9548, 0.6394, 0.1694], ["La", 0.4655, 0.6846, 0.6656], ["Dy", 0.4956, 0.9713, 0.7452], ["O", 0.7692, 0.3207, 0.3917], ["O", 0.2921, 0.8485, 0.4313], ["O", 0.6965, 0.3756, 0.8571], ["O", 0.0762, 0.398, 0.609], ["O", 0.6231, 0.0045, 0.3419], ["O", 0.8374, 0.8352, 0.4586], ["O", 0.7547, 0.7475, 0.228], ["O", 0.6593, 0.2538, 0.104], ["Dy", 0.4767, 0.8843, 0.3899], ["La", 0.4258, 0.1731, 0.5374], ["O", 0.8548, 0.69, 0.7066], ["Dy", 0.0295, 0.348, 0.7885], ["Dy", 0.6185, 0.6389, 0.305], ["Dy", 0.2523, 0.5735, 0.9296], ["O", 0.12, 0.1388, 0.259], ["Dy", 0.0129, 0.7783, 0.759], ["O", 0.1322, 0.0544, 0.4944], ["O", 0.0171, 0.5761, 0.406], ["O", 0.0188, 0.3333, 0.3706], ["La", 0.5314, 0.1412, 0.9962], ["O", 0.0725, 0.8098, 0.2897], ["O", 0.0848, 0.8025, 0.5877], ["La", 0.9443, 0.9691, 0.5436], ["O", 0.8169, 0.1093, 0.5778], ["O", 0.1504, 0.9684, 0.0373], ["O", 0.7726, 0.5833, 0.4313], ["La", 0.9996, 0.0466, 0.8857], ["O", 0.9065, 0.8004, 0.9623], ["O", 0.9227, 0.4602, 0.8864], ["Dy", 0.3075, 0.2437, 0.8148], ["O", 0.6351, 0.574, 0.6509], ["O", 0.1719, 0.6055, 0.0937], ["Dy", 0.7824, 0.5295, 0.7715], ["O", 0.484, 0.7427, 0.234], ["O", 0.3326, 0.2441, 0.38], ["La", 0.7987, 0.6344, 0.0571], ["O", 0.3105, 0.3066, 0.6322], ["O", 0.6849, 0.6411, 0.897], ["La", 0.6367, 0.4337, 0.5158], ["O", 0.4272, 0.9738, 0.934]]}, "structure_after_r2scan": {"lattice_angstrom": [[11.962, 0.106, 0.033], [0.106, 11.794, -0.394], [0.033, -0.394, 11.692]], "sites_fractional": [["O", 0.6054, 0.2347, 0.5559], ["Dy", 0.9275, 0.22, 0.2582], ["La", 0.1985, 0.68, 0.4475], ["O", 0.8158, 0.39, 0.6195], ["La", 0.7332, 0.207, 0.715], ["La", 0.3601, 0.3552, 0.2168], ["O", 0.8717, 0.3873, 0.1656], ["O", 0.649, 0.529, 0.1184], ["Dy", 0.7289, 0.7247, 0.5721], ["O", 0.1324, 0.9377, 0.7822], ["Dy", 0.266, 0.8782, 0.9011], ["La", 0.0705, 0.4871, 0.2202], ["La", 0.8336, 0.3034, 0.9846], ["O", 0.3421, 0.7539, 0.0232], ["O", 0.6359, 0.0673, 0.8214], ["Dy", 0.9039, 0.7078, 0.341], ["O", 0.3825, 0.9632, 0.2342], ["Dy", 0.159, 0.1684, 0.081], ["La", 0.7293, 0.8604, 0.877], ["O", 0.896, 0.8982, 0.7843], ["O", 0.9548, 0.1634, 0.0689], ["O", 0.1288, 0.2053, 0.8936], ["O", 0.8607, 0.0618, 0.3251], ["O", 0.3603, 0.8357, 0.7334], ["Dy", 0.47, 0.8753, 0.0961], ["O", 0.3536, 0.0959, 0.7341], ["La", 0.0545, 0.7837, 0.0832], ["La", 0.1976, 0.9708, 0.2919], ["Dy", 0.2557, 0.4701, 0.6789], ["O", 0.2682, 0.5318, 0.3002], ["O", 0.5584, 0.4577, 0.331], ["La", 0.7664, 0.925, 0.1975], ["O", 0.3374, 0.204, 0.0413], ["Dy", 0.9415, 0.4806, 0.5198], ["Dy", 0.7087, 0.1205, 0.4248], ["O", 0.6182, 0.8199, 0.7088], ["Dy", 0.691, 0.3794, 0.2159], ["O", 0.4778, 0.2928, 0.8766], ["O", 0.4566, 0.9871, 0.5504], ["Dy", 0.3425, 0.6417, 0.1784], ["O", 0.6383, 0.9415, 0.0534], ["O", 0.3924, 0.5533, 0.8034], ["O", 0.3849, 0.5013, 0.0643], ["O", 0.1379, 0.7218, 0.8773], ["La", 0.244, 0.9474, 0.6139], ["La", 0.5384, 0.4678, 0.9285], ["O", 0.9089, 0.2079, 0.8118], ["O", 0.179, 0.3306, 0.1792], ["O", 0.1977, 0.4258, 0.8492], ["O", 0.3105, 0.6015, 0.5742], ["O", 0.5685, 0.7321, 0.4673], ["La", 0.1568, 0.2567, 0.443], ["O", 0.9577, 0.6384, 0.1685], ["La", 0.4689, 0.6762, 0.667], ["Dy", 0.4951, 0.9669, 0.7405], ["O", 0.7514, 0.2802, 0.3546], ["O", 0.2936, 0.8449, 0.4185], ["O", 0.7036, 0.381, 0.8486], ["O", 0.0813, 0.4201, 0.6267], ["O", 0.6223, 0.9841, 0.3283], ["O", 0.8339, 0.8307, 0.4709], ["O", 0.7515, 0.7338, 0.2322], ["O", 0.6553, 0.2585, 0.0811], ["Dy", 0.4795, 0.8826, 0.3871], ["La", 0.4211, 0.1815, 0.55], ["O", 0.8919, 0.6401, 0.6599], ["Dy", 0.0371, 0.3477, 0.7962], ["Dy", 0.6173, 0.6357, 0.304], ["Dy", 0.2537, 0.5867, 0.9374], ["O", 0.1022, 0.1414, 0.2699], ["Dy", 0.0214, 0.7727, 0.7332], ["O", 0.1488, 0.066, 0.4894], ["O", 0.0299, 0.5906, 0.4028], ["O", 0.0017, 0.3502, 0.3824], ["La", 0.5284, 0.1378, 0.9872], ["O", 0.0353, 0.8441, 0.2938], ["O", 0.0894, 0.8155, 0.5708], ["La", 0.9535, 0.9737, 0.4891], ["O", 0.8145, 0.0914, 0.5683], ["O", 0.151, 0.9691, 0.0436], ["O", 0.7758, 0.5792, 0.4259], ["La", 0.9991, 0.0462, 0.8853], ["O", 0.869, 0.8236, 0.0306], ["O", 0.9221, 0.4608, 0.8927], ["Dy", 0.3045, 0.2467, 0.8436], ["O", 0.6414, 0.5674, 0.648], ["O", 0.1725, 0.6239, 0.1062], ["Dy", 0.7876, 0.5239, 0.7658], ["O", 0.4895, 0.7443, 0.2309], ["O", 0.3395, 0.252, 0.3827], ["La", 0.8035, 0.6192, 0.0565], ["O", 0.2972, 0.2995, 0.6466], ["O", 0.7114, 0.6575, 0.8891], ["La", 0.6554, 0.4214, 0.5029], ["O", 0.4316, 0.9606, 0.9328]]}, "run_times": ["r²SCAN and HSE06 on the channel in our DFT code, 2 runs (3 to 12 atoms): 8 to 30 s each on 16 vCPUs (AMD EPYC, Intel Xeon).", "melt, quench and vibrations of the glass with PET-MAD, 6 runs (95 atoms): 1,650 to 1,878 s each on 4 vCPUs (AMD EPYC).", "r²SCAN relaxation of the glass in our DFT code, 6 runs (95 atoms): 185 to 616 s each on 16 vCPUs (AMD EPYC, Intel Xeon).", "levels of the glass in our DFT code, once with HSE06 and twice with dielectric-dependent PBE0, 6 runs (95 atoms): 263 to 731 s each on 16 vCPUs (AMD EPYC, Intel Xeon).", "melt and quench of the film with PET-MAD, 16 runs (117 atoms): 627 to 2,096 s each on 4 vCPUs (AMD EPYC, Intel Xeon).", "relaxation of the sheet on the film with PET-MAD and D3, 16 runs (153 atoms): 317 to 634 s each on 4 vCPUs (AMD EPYC).", "r²SCAN+rVV10 relaxation of the stack in our DFT code, 16 runs (153 atoms): 85 to 170 s each on 16 vCPUs (AMD EPYC)."]}